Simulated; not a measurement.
{"material": "Ti₃Ga on GaN(0001)", "family": "contacts to nitride semiconductors", "design": {"semiconductor": "GaN", "face": "(0001)", "contact": "Ti3Ga"}, "name": "Ti₃Ga on GaN(0001)", "semiconductor": "GaN", "semiconductor_face": "(0001)", "contact": "Ti3Ga", "contact_structure": "relaxed from COD 1523233", "contact_space_group": "P6_3/mmc", "spin": "none, so any magnetic order is left out", "terminating_element": null, "segregated_element": null, "method": "Periodic cells of alternating semiconductor and contact, each with two interfaces and its own orientation of the contact, which takes the strain. The learned potential PET-MAD chose each cell's endings and arrangement. Our DFT code then relaxed all but the semiconductor's middle in r²SCAN (PAW, 480 eV). A barrier joins r²SCAN's Fermi level to the bulk's HSE06 band edges through the electrostatic potential in that middle, with spin–orbit coupling in the valence edge. It is the named face's, and the interface energy is the mean of that face's and the opposite one's. The interface energy is against the bulk semiconductor and the strained contact, whose strain energy is the learned potential's, at the chemical potentials given, which are in the middle of any range that is left free, and against the pure element for any added atoms. That with no reservoir has each cell at the potentials that favour it least, of those that the two crystals allow. A relaxation has settled once its forces are under 0.12 eV/Å and the next step promises under 0.03 eV, or once they are under 0.35 eV/Å and two steps have gained under 0.03 eV.", "check_against_measurements": {"summary": "This method failed its comparison with measurements on such contacts. Against published electron barriers of 13 contacts on GaN and AlN, it was 1.16 eV off (root mean square), though studies of n-type and p-type layers differ by more than that among themselves. Within one study, the difference between two contacts was 1.00 eV off, which is worse than the 0.42 eV of predicting none. AlGaN₂, BN, most compounds and interface energies are unchecked. That comparison came before the search was made to favour stoichiometric faces, and a rerun of most of its cases was still worse than predicting none. The calculated gaps of GaN and AlN are 3.15 and 5.61 eV, against a measured 3.43 (Liu et al., MRS Proceedings) and 6.02 (Physical Review B 82, 075208, 2010). So these values are this method's, and aren't known to be a real contact's.", "properties": {}}, "notes": ["on this polar face the barrier is rough, as the potential's slope in the semiconductor's middle is followed in a straight line to the face", "every interface is clean and at 0 K; the search lets the outer 3 to 4 Å of each crystal mix, which for a reactive metal can take up most or all of the contact, as that may be only 11 Å thick", "the search is short and can miss the lowest arrangement, and the barriers have no image lowering or band bending", "the k-mesh is shifted to leave out the zone's centre, so states at a band's very edge aren't sampled; a negative barrier means that the Fermi level lies in the band, and its size is rough", "VASP supplied the band edges' small steps from the k-mesh to the true extrema, and the spin–orbit shift", "in choosing the cells, any more or less N than a stoichiometric face has was priced at whichever end of the semiconductor's range of chemical potentials favours it least", "the search could add or remove outer atoms, so the element that meets the contact needn't be the one that usually ends this face"], "caution": "Some of these results are doubtful; see the notes after them.", "electron_barrier_eV": 0.83, "hole_barrier_eV": 2.32, "hse06_band_gap_eV": 3.15, "interface_energy_J_per_m2": -2.95, "interface_energy_with_no_reservoir_J_per_m2": -1.63, "values_are": "means over the cells", "cells_without_a_result": 0, "barrier_standard_error_eV": 0.27, "barrier_standard_error_is": "from the 0.27 eV by which such a contact's cells usually scatter", "chemical_potentials_against_the_elements_eV": {"Ga": -0.65, "N": -0.65, "Ti": -0.26}, "cells": [{"contact_face": "(0001)", "contact_strains_percent": [-2.8, -2.8], "area_angstrom2": 26.4, "formula": "Ga32N33Ti17", "electron_barrier_eV": 0.83, "hole_barrier_eV": 2.32, "interface_energy_J_per_m2": -2.95, "rough_electron_barrier_at_the_opposite_face_eV": 0.73, "k_mesh": [6, 6, 1], "largest_force_eV_per_angstrom": 0.108, "relaxation_settled": true, "thickest_mixed_layer_angstrom": 1.3, "contact_atoms": 22, "contact_atoms_over_3.6_angstrom_from_the_semiconductors": 8, "structure_from_the_learned_potential": {"lattice_angstrom": [[0.0, 5.523, 0.0], [-4.783, -2.761, 0.0], [-0.104, 1.757, 38.165]], "species": ["Ga", "Ti", "Ti", "Ti", "N", "N", "Ti", "Ti", "Ga", "N", "N", "N", "Ga", "Ga", "Ga", "N", "N", "N", "Ga", "Ga", "Ga", "N", "N", "N", "Ga", "Ga", "Ga", "N", "N", "N", "Ga", "Ga", "Ga", "N", "N", "N", "Ga", "Ga", "Ga", "N", "N", "N", "Ga", "Ga", "Ga", "N", "N", "N", "Ga", "Ga", "Ga", "N", "N", "N", "Ga", "Ga", "Ga", "N", "N", "N", "Ga", "Ga", "Ga", "N", "N", "N", "Ti", "Ti", "Ti", "N", "Ga", "Ti", "Ti", "Ti", "Ga", "Ti", "Ti", "Ti", "Ga", "Ti", "Ti", "Ti"], "cartesian_positions_angstrom": [[-3.125, -1.78, -15.146], [-3.059, 1.05, -15.151], [-0.762, 5.053, -15.137], [-0.613, 2.281, -14.849], [-4.624, 1.037, -13.674], [-1.561, 0.874, -13.599], [-3.157, 0.03, -12.698], [-4.726, -2.732, -12.681], [-2.128, 2.881, -12.61], [-3.18, 0.01, -10.71], [-1.568, 2.756, -10.697], [-0.007, -0.004, -10.701], [-4.78, -0.914, -10.05], [-1.588, 4.591, -10.037], [-3.175, 1.843, -10.03], [-4.777, -0.92, -8.115], [-1.594, -0.921, -8.107], [-3.185, 1.844, -8.103], [0.001, 0.003, -7.454], [-3.186, 0.001, -7.452], [-1.588, 2.762, -7.449], [-3.187, -0.001, -5.514], [0.002, 0.001, -5.516], [-1.593, 2.762, -5.513], [0.002, 1.841, -4.861], [-1.592, -0.919, -4.861], [-3.187, 1.84, -4.862], [0.0, 1.841, -2.917], [-1.594, -0.92, -2.917], [-3.188, 1.841, -2.917], [-3.188, 0.0, -2.277], [0.0, 0.0, -2.277], [-1.594, 2.761, -2.277], [-3.188, 0.0, -0.32], [0.0, 0.0, -0.32], [-1.594, 2.761, -0.32], [0.0, 1.841, 0.32], [-1.594, -0.92, 0.32], [-3.188, 1.841, 0.32], [0.0, 1.841, 2.277], [-1.594, -0.92, 2.277], [-3.188, 1.841, 2.277], [-3.188, 0.0, 2.917], [0.0, 0.0, 2.917], [-1.594, 2.761, 2.917], [-3.19, -0.002, 4.877], [-0.0, -0.001, 4.876], [-1.596, 2.761, 4.877], [-0.002, 1.84, 5.502], [-1.594, -0.92, 5.502], [-3.19, 1.84, 5.502], [-0.002, 1.838, 7.467], [-3.192, 1.842, 7.467], [-1.595, 4.601, 7.467], [-3.19, 0.0, 8.081], [-1.596, 2.76, 8.084], [-0.003, -0.001, 8.092], [-3.192, -0.002, 10.046], [-1.598, 2.76, 10.052], [-4.786, 2.759, 10.067], [-4.785, -0.913, 10.665], [-3.185, 1.834, 10.666], [-1.606, -0.924, 10.666], [-4.774, -0.87, 12.644], [-3.151, 1.797, 12.645], [-1.652, -0.94, 12.646], [-1.508, 0.863, 13.444], [-4.785, 1.023, 13.447], [-3.286, -1.896, 13.445], [-0.004, 5.518, 14.724], [-1.593, 2.76, 16.011], [-3.931, 1.393, 16.069], [-1.608, -0.061, 16.074], [-4.032, -1.347, 16.067], [-3.187, -0.002, 18.359], [-3.157, 2.759, 18.356], [-0.816, 1.398, 18.361], [-0.807, 4.114, 18.38], [-1.6, 2.75, 20.764], [-3.997, -1.364, 20.683], [-3.987, 1.36, 20.741], [-1.644, -0.037, 20.764]]}, "structure_relaxed_in_r2scan": {"lattice_angstrom": [[0.0, 5.523, 0.0], [-4.783, -2.761, 0.0], [-0.081, 1.721, 38.114]], "species": ["Ga", "Ti", "Ti", "Ti", "N", "N", "Ti", "Ti", "Ga", "N", "N", "N", "Ga", "Ga", "Ga", "N", "N", "N", "Ga", "Ga", "Ga", "N", "N", "N", "Ga", "Ga", "Ga", "N", "N", "N", "Ga", "Ga", "Ga", "N", "N", "N", "Ga", "Ga", "Ga", "N", "N", "N", "Ga", "Ga", "Ga", "N", "N", "N", "Ga", "Ga", "Ga", "N", "N", "N", "Ga", "Ga", "Ga", "N", "N", "N", "Ga", "Ga", "Ga", "N", "N", "N", "Ti", "Ti", "Ti", "N", "Ga", "Ti", "Ti", "Ti", "Ga", "Ti", "Ti", "Ti", "Ga", "Ti", "Ti", "Ti"], "cartesian_positions_angstrom": [[-3.168, -1.763, -15.091], [-3.111, 1.067, -15.152], [-0.811, 5.069, -15.121], [-0.634, 2.271, -14.824], [-4.693, 1.078, -13.666], [-1.616, 0.868, -13.581], [-3.254, 0.042, -12.712], [-4.698, -2.652, -12.717], [-2.066, 2.797, -12.579], [-3.179, 0.008, -10.692], [-1.567, 2.758, -10.654], [-0.011, 0.002, -10.695], [-4.771, -0.922, -10.054], [-1.59, 4.602, -10.052], [-3.19, 1.845, -10.053], [-4.773, -0.923, -8.094], [-1.589, -0.92, -8.094], [-3.185, 1.84, -8.093], [0.005, -0.001, -7.461], [-3.183, -0.0, -7.461], [-1.588, 2.76, -7.466], [-3.185, -0.0, -5.506], [0.003, -0.001, -5.505], [-1.591, 2.76, -5.509], [0.003, 1.84, -4.872], [-1.592, -0.922, -4.872], [-3.185, 1.841, -4.872], [0.0, 1.841, -2.917], [-1.594, -0.92, -2.917], [-3.188, 1.841, -2.917], [-3.188, 0.0, -2.277], [0.0, 0.0, -2.277], [-1.594, 2.761, -2.277], [-3.188, 0.0, -0.32], [0.0, 0.0, -0.32], [-1.594, 2.761, -0.32], [0.0, 1.841, 0.32], [-1.594, -0.92, 0.32], [-3.188, 1.841, 0.32], [0.0, 1.841, 2.277], [-1.594, -0.92, 2.277], [-3.188, 1.841, 2.277], [-3.188, 0.0, 2.917], [0.0, 0.0, 2.917], [-1.594, 2.761, 2.917], [-3.19, -0.001, 4.869], [-0.002, -0.001, 4.867], [-1.596, 2.76, 4.868], [-0.002, 1.838, 5.509], [-1.595, -0.921, 5.509], [-3.191, 1.84, 5.51], [-0.004, 1.836, 7.459], [-3.194, 1.84, 7.459], [-1.595, 4.6, 7.459], [-3.192, -0.003, 8.096], [-1.598, 2.759, 8.099], [-0.004, -0.002, 8.111], [-3.193, -0.004, 10.039], [-1.599, 2.758, 10.046], [-4.788, 2.758, 10.066], [-4.786, -0.911, 10.697], [-3.184, 1.828, 10.695], [-1.611, -0.928, 10.697], [-4.775, -0.86, 12.649], [-3.144, 1.791, 12.646], [-1.659, -0.945, 12.648], [-1.496, 0.868, 13.466], [-4.794, 1.027, 13.466], [-3.279, -1.911, 13.451], [-0.001, 5.524, 14.706], [-1.598, 2.766, 15.917], [-3.926, 1.402, 16.065], [-1.608, -0.057, 16.076], [-4.029, -1.311, 16.035], [-3.194, 0.01, 18.361], [-3.157, 2.774, 18.311], [-0.822, 1.411, 18.338], [-0.826, 4.106, 18.392], [-1.617, 2.737, 20.72], [-3.999, -1.358, 20.622], [-4.008, 1.351, 20.723], [-1.66, -0.046, 20.761]]}}], "notes_on_the_results": {"notes": ["in cell 1 one or more of the contact's atoms have at least four N neighbours, as in their nitride, which the mixed layer's thickness can miss; the barrier is that of this reacted interface", "a negative interface energy may mean that the two crystals gain by reacting, or may come from where a free chemical potential was put in its range. The barrier is that of the arrangements found, and another search could give a different one", "the search could add or remove atoms at the chemical potentials given, as if from a reservoir, and the interface energy includes what that gained; had the two crystals been their only source, with pure elements left over, the same cells would give −1.63 J/m², or less if those elements reacted in turn"]}, "run_times": ["structure search with the learned potential PET-MAD, 2 runs (82 to 168 atoms): 304 to 1,097 s each on 16 vCPUs (AMD EPYC, Intel Xeon).", "r²SCAN relaxation in our DFT code (82 atoms): 240 s on 16 vCPUs (AMD EPYC).", "r²SCAN single point in our DFT code (82 atoms): 407 s on 16 vCPUs (AMD EPYC)."]}